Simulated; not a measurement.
{"formula": "Rb4PaNp3S8", "space_group": "R-3m", "property": "electric field gradients and quadrupole couplings", "method": {"name": "r²SCAN+rVV10", "program": "dft", "known_error": "In our tests on 74 crystals, none a known magnet or with a U, 83 quadrupole couplings lay typically 10% from the measured ones, but small ones can be far off, and in four salts with nearly degenerate d orbitals Fe's Mössbauer splittings were mostly 1.6 to 3 times too large."}, "notes": ["The gradients are for atoms at rest. Vzz is the tensor's principal value of largest size. A coupling is the size of eQVzz/h, for the isotope's tabulated quadrupole moment Q (Stone, IAEA, INDC(NDS)-0833, 2021). A site's number counts its element's sites in the structure's order.", "Spin–orbit coupling is left out, which can move the gradients at and beside Pa and Np. In our tests it moved some heavy elements' by next to nothing, and Bi's in Bi₂Se₃ by over half.", "The gradients are those of the magnetic state, whose order, uneven filling of the orbitals or slight distortion can give a site a gradient or an asymmetry that the structure's symmetry forbids. Where it makes a site's atoms differ, the largest is given. An NQR line leaves out the hyperfine field of that order, which would split it.", "The remaining notes are on the crystal's structure and ground state.", "Few compounds of Pa have been made, so a missing competing phase is likelier than usual.", "A partly filled 5f shell has several states in r²SCAN, and a calculation can end in one that is up to 0.1 eV per atom above the lowest, with another gap and another ranking of the magnetic orders.", "The ground state's moments on protactinium and neptunium are the spins alone, without the orbital moments that spin–orbit coupling brings. The real moments on protactinium and neptunium, and their order, may be quite different, or they may vanish.", "r²SCAN+rVV10 can give a metal moments that are too large, or that the real one lacks, and can choose the wrong order."], "caution": "Some of these results are doubtful; see the notes after them.", "structure": {"cell": {"a": 8.234, "c": 22.964}, "sites": [["Rb", "3a", 0, 0, 0], ["Rb", "9e", 0.5, 0, 0], ["Pa", "3b", 0, 0, 0.5], ["Np", "9d", 0.5, 0, 0.5], ["S", "6c", 0, 0, 0.2331], ["S", "18h", 0.1634, 0.8366, 0.5661]], "relaxed_in": "r²SCAN+rVV10", "starting_structure": "a calculated one from the Alexandria database"}, "values": {"sites": {"Rb1": {"Vzz_1e21_V_per_m2": -5.71, "asymmetry": 0.0, "Vzz_axis": "along c", "isotope": "87Rb", "quadrupole_coupling_size_MHz": 18.4, "highest_NQR_line_MHz": 9.22}, "Rb2": {"Vzz_1e21_V_per_m2": -6.12, "asymmetry": 0.11, "Vzz_axis": "along c", "isotope": "87Rb", "quadrupole_coupling_size_MHz": 19.8, "highest_NQR_line_MHz": 9.9}, "Pa": {"Vzz_1e21_V_per_m2": null}, "Np": {"Vzz_1e21_V_per_m2": null}, "S1": {"Vzz_1e21_V_per_m2": -0.19, "asymmetry": 0.0, "isotope": "33S", "quadrupole_coupling_size_MHz": 0.325, "highest_NQR_line_MHz": 0.163}, "S2": {"Vzz_1e21_V_per_m2": 0.1, "asymmetry": 0.49, "isotope": "33S", "quadrupole_coupling_size_MHz": 0.176, "highest_NQR_line_MHz": 0.091}}}, "ground_state": {"method": "r²SCAN+rVV10", "program": "dft", "energy_above_hull_meV_per_atom": 13, "magnetic_order": "ferromagnetic", "kind_of_order_is_decided_in_this_method": false}, "notes_on_the_results": {"notes": ["In 10²¹ V/m², Vzz comes out as +2.02 (asymmetry 0.00) at Pa and +13.8 (asymmetry 0.05) at Np. That isn't given as a value, since the f shell may be partly filled, and this calculation can't be relied on for which of its orbitals are filled.", "At S1 and S2, a coarser mesh of k-points may change the gradient by up to a quarter, or by 0.04 × 10²¹ V/m² where it is small.", "The remaining notes are on the crystal's structure and ground state.", "The magnetic order is undecided, since the lowest states are too close to rank with confidence.", "The ground state's Fermi level lies about 0.3 eV above a gap of about 0.5 eV, with 2 electrons between them for every 16 atoms. r²SCAN puts the filled 5f levels of protactinium and neptunium too high and the empty ones too low, which can close a gap, and then makes its magnetic order unreliable.", "Spin–orbit coupling takes the ground state's density of states at the Fermi level from 0.29 to 0.46 per eV per atom."]}, "run_times": {"this_property": ["r²SCAN+rVV10 single point with electric field gradients, 2 runs (16 atoms, spin-polarised): 1.9 min (6×6×6 k-mesh) and 4.7 min (448 k-points) on 16 vCPUs (Intel Xeon)."]}}